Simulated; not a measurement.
{"formula": "K3UO2F5", "space_group": "I4_1/a", "property": "relaxed structure and formation energy", "method": {"name": "r²SCAN", "program": "dft", "known_error": "On compounds of Pa to Cm in our tests, with or without rVV10, it missed over 50 measured formation enthalpies by 0.07 to 0.08 eV per atom and 147 volumes by 2.2% on average. Its competing phases and elements may have used any of our builds. Put on one zero, their energies agreed within 0.13 meV per atom in nine of ten, but about one magnetic run in fifty ended in another state."}, "notes": ["A learned potential took the relaxation's first steps, and DFT finished it. No distortion of lower symmetry was looked for, except any that an order of spins or orbitals brings, so the crystal may be unstable against one.", "The values with spin–orbit coupling rest on a further run, with no atom moved. All the others leave it out. With Pa to Cm we haven't tested the coupling's effect on the formation energy against measurement, and it can differ much between functionals and between programs.", "The hull is built from a list of measured and predicted phases of these elements, in the same method. Most of those were relaxed by a learned potential and then loosely by DFT, which in a few left the potential's cell as it was.", "In our tests the cohesive energies of Th to Cm missed by up to 1 eV per atom.", "A label such as K1 counts that element's sites, in the structure's order.", "The formation energy is relative to bcc K, α-U, O₂ molecules and F₂ molecules.", "Our list of phases has no other structure of this formula, so none was compared.", "Uranium has no stable isotope, so this crystal is radioactive.", "Where empty 5f levels set the gap, that in r²SCAN can be far narrower than a hybrid functional's, and we haven't tested it against measurement.", "With spin–orbit coupling a gap in r²SCAN is usually too narrow, so it needn't be nearer the real one than the gap without."], "caution": "Some of these results are doubtful; see the notes after them.", "structure": {"origin_choice": 2, "cell": {"a": 9.123, "c": 18.076}, "sites": [["K", "4a", 0, 0.25, 0.125], ["K", "4b", 0, 0.25, 0.625], ["K", "16f", 0.2127, 0.0144, 0.4861], ["U", "8e", 0, 0.25, 0.3534], ["O", "16f", 0.0479, 0.444, 0.8971], ["F", "8e", 0, 0.25, 0.4799], ["F", "16f", 0.019, 0.3951, 0.253], ["F", "16f", 0.0587, 0.4801, 0.3932]], "relaxed_in": "r²SCAN", "before_relaxation": {"source": "a measured one from the Crystallography Open Database", "space_group": "I4_1/a", "origin_choice": 2, "cell": {"a": 9.16, "c": 18.167}, "sites": [["K", "4a", 0, 0.25, 0.125], ["K", "4b", 0, 0.25, 0.625], ["K", "16f", 0.21, 0.009, 0.4887], ["U", "8e", 0, 0.25, 0.354], ["O", "16f", 0.043, 0.438, 0.897], ["F", "8e", 0, 0.25, 0.477], ["F", "16f", 0.018, 0.391, 0.255], ["F", "16f", 0.048, 0.479, 0.393]]}}, "values": {"formation_energy_eV_per_atom": -3.314, "energy_above_hull_meV_per_atom": 0, "cohesive_energy_eV_per_atom": 4.96, "band_gap_eV": 3.1, "gap_is_direct": true, "least_direct_gap_eV": 3.1, "density_g_per_cm3": 4.26, "volume_Å3_per_atom": 17.09, "magnetic_order": "none", "formation_energy_with_spin_orbit_eV_per_atom": -3.328, "band_gap_with_spin_orbit_eV": 2.71, "least_direct_gap_with_spin_orbit_eV": 2.71, "dimensions_of_bonding": 3, "is_polar": false, "nearest_neighbours_Å": {"U–O": 1.82, "U–F": 2.25, "K–F": 2.54}, "neighbours": {"K1": "4 F at 2.67 Å and 4 O at 2.85 Å", "K2": "6 F (4 at 2.54 and 2 at 2.62 Å) [KF₆ octahedron, angles 83 to 97°]", "K3": "7 F at 2.60 to 3.16 Å and 3 O (1 at 2.96, 1 at 3.06 and 1 at 3.51 Å) [1 more O at 4.08 Å]", "U": "2 O at 1.82 Å (179° apart) and 5 F (2 at 2.25, 2 at 2.28 and 1 at 2.29 Å) [distorted UO₂F₅ pentagonal bipyramid]", "O": "1 U at 1.82 Å and 4 K (3 at 2.85 to 3.06 and 1 at 3.51 Å)", "F1": "1 U at 2.29 Å and 5 K (1 at 2.62, 2 at 2.90 and 2 at 3.16 Å)", "F2": "1 U at 2.25 Å and 3 K (1 at 2.60, 1 at 2.67 and 1 at 2.68 Å)", "F3": "1 U at 2.28 Å and 4 K (2 at 2.54 to 2.61 and 2 at 2.99 to 3.04 Å)"}, "shortest_distances_of_other_pairs_Å": {"K–K": 3.69, "K–U": 3.76}, "lowest_mixture_of_other_formulas": [{"formula": "K5U2O4F9", "space_group": "C2/c", "share_of_atoms": 0.909, "formation_energy_eV_per_atom": -3.341, "structure_is_from": "the Materials Project"}, {"formula": "KF", "space_group": "Fm-3m", "share_of_atoms": 0.091, "formation_energy_eV_per_atom": -2.929, "structure_is_from": "the Materials Project"}], "energy_above_that_mixture_meV_per_atom": -11}, "measured": ["Measured at an unlisted temperature: a = 9.160 Å and c = 18.167 Å (Zachariasen, Acta Crystallographica 7, 783, 1954; COD 2311028). The relaxed volume is 1.3% smaller. In the measured cell, the relaxed fractional coordinates put every atom within 0.10 Å of its measured place. One U atom's 2 nearest O in the measured crystal lie at a mean of 1.77 Å, and in the relaxed one the same atoms lie at a mean of 1.82 Å. Either the calculation or the measurement may be at fault, since published coordinates are often much less sure than the cell.", "Measured: density 4.263 g/cm³ (tetragonal, single crystal, given as specific gravity).", "Measured: volume 17.32 Å³/atom (diffraction)."], "notes_on_the_results": {"notes": ["The relaxed crystal is itself among the listed phases, one from the Materials Project, and the Materials Project or the COD lists a sample in its space group.", "No moments survive from a start with parallel spins.", "The band gap is direct, at the zone-boundary point k = (0, 0, 1). The conduction bands are as low at the zone-boundary point k = (0.5, 0, 0.5), to within 0.01 eV. Here k is in the reciprocal axes of the conventional cell.", "Its band edges weren't searched for again with spin–orbit coupling, so its gap with that may be too wide."]}, "run_times": {"relaxation_and_ground_state": ["The learned potential PET-OMat, first guess at the structure, which DFT may not use (44 atoms): 11 s on 4 vCPUs (AMD EPYC).", "r²SCAN single point, 2 runs (44 atoms): 13 s (16 k-points, spin-polarised) and 19 s (4×4×4 k-mesh) on 16 vCPUs (AMD EPYC).", "r²SCAN single point (44 atoms, 16 k-points): 22 s on 4 vCPUs (AMD EPYC).", "r²SCAN relaxation (44 atoms, 16 k-points, 8 steps): 85 s on 16 vCPUs (AMD EPYC).", "r²SCAN single point with band energies, 2 runs (44 atoms, 16 k-points): 25 s (bands at 29 k-points) and 26 s (bands at 38 k-points) on 16 vCPUs (AMD EPYC).", "r²SCAN+SOC single point with band energies (44 atoms, 16 k-points, bands at 10 k-points): 55 s on 16 vCPUs (Intel Xeon).", "Together these used 62 vCPU-minutes."]}}